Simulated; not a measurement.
{"formula": "Li3CeSb2", "space_group": "P-3m1", "property": "shifts of the vibrations at Γ with pressure", "method": {"name": "harmonic modes at Γ, from force constants by displacements in r²SCAN, in cells with 2% less and more volume, with the shape and atoms relaxed, in the same magnetic order", "program": "The DFT code, with our own scripts for the modes and their slopes", "known_error": "We haven't tested a magnet's slopes against measurement, but in 14 insulators without moments, half of 62 measured slopes, all under 10 cm⁻¹ per GPa, were met within 0.4."}, "notes": ["A Grüneisen parameter is −d ln ν/d ln V, and a slope is that times the frequency over the bulk modulus, both at zero pressure and 0 K.", "In our tests, two codes' Grüneisen parameters differed by up to 0.15 for lines above 170 cm⁻¹, and mostly by up to 0.4 for those from 90 to 150, and none under 90 was compared. For a line near 90 cm⁻¹ that pressure softens fast, they were −5.9 and −4.4.", "Polar modes are taken at their transverse frequencies.", "The magnetic order lowers the symmetry, and so splits some lines. Their means are given.", "The values leave out spin–orbit coupling.", "The remaining notes are on the crystal's structure and ground state.", "r²SCAN leaves the 4f electron of trivalent Ce at the Fermi level, which can make an insulator a metal. A partly filled 4f shell has several states in r²SCAN, and a calculation can end in one that is up to 0.1 eV per atom above the lowest.", "In our tests on intermetallic compounds and pnictides of trivalent Ce, HSE06 narrowed the gap in over a third, and widened it in most others. So the gap in r²SCAN can be too wide as well as too narrow.", "r²SCAN can choose the wrong magnetic order, or give one to a crystal that really has none."], "caution": "Some of these results are doubtful; see the notes after them.", "structure": {"cell": {"a": 4.619, "c": 7.419}, "sites": [["Li", "1a", 0, 0, 0], ["Li", "2d", "1/3", "2/3", 0.1426], ["Ce", "1b", 0, 0, 0.5], ["Sb", "2d", "1/3", "2/3", 0.7562]], "relaxed_in": "r²SCAN", "starting_structure": "a calculated one from the Materials Project"}, "values": {"highest_mode_slope_cm-1_per_GPa": 11.1, "highest_mode_gruneisen_parameter": 1.29, "least_gruneisen_parameter_of_modes_from_50_cm-1": 1.1, "modes": [{"frequency_cm-1": 88, "symmetry": "Eg", "allowed_in": "Raman", "gruneisen_parameter": 1.1, "slope_cm-1_per_GPa": 2.3, "kinetic_energy_and_motion": "Sb 97%"}, {"frequency_cm-1": 103, "symmetry": "Eu", "allowed_in": "infrared", "gruneisen_parameter": 1.7, "slope_cm-1_per_GPa": 4.1, "kinetic_energy_and_motion": "Ce 65%, Sb 32%"}, {"frequency_cm-1": 115, "symmetry": "A2u", "allowed_in": "infrared", "gruneisen_parameter": 2.2, "slope_cm-1_per_GPa": 5.8, "kinetic_energy_and_motion": "Ce 54%, Sb 37%"}, {"frequency_cm-1": 120, "symmetry": "A1g", "allowed_in": "Raman", "gruneisen_parameter": 1.1, "slope_cm-1_per_GPa": 2.9, "kinetic_energy_and_motion": "Sb 100%"}, {"frequency_cm-1": 192, "symmetry": "Eu", "allowed_in": "infrared", "gruneisen_parameter": 2.36, "slope_cm-1_per_GPa": 10.5, "kinetic_energy_and_motion": "Li 94%; stretches Li–Sb"}, {"frequency_cm-1": 236, "symmetry": "A2u", "allowed_in": "infrared", "gruneisen_parameter": 1.76, "slope_cm-1_per_GPa": 9.6, "kinetic_energy_and_motion": "Li 91%; stretches Li–Sb"}, {"frequency_cm-1": 280, "symmetry": "A1g", "allowed_in": "Raman", "gruneisen_parameter": 1.73, "slope_cm-1_per_GPa": 11.2, "kinetic_energy_and_motion": "Li 100%; stretches Li–Sb"}, {"frequency_cm-1": 296, "symmetry": "A2u", "allowed_in": "infrared", "gruneisen_parameter": 1.49, "slope_cm-1_per_GPa": 10.2, "kinetic_energy_and_motion": "Li 95%; stretches Li–Sb"}, {"frequency_cm-1": 356, "symmetry": "Eg", "allowed_in": "Raman", "gruneisen_parameter": 1.4, "slope_cm-1_per_GPa": 11.5, "kinetic_energy_and_motion": "Li 97%; stretches Li–Sb"}, {"frequency_cm-1": 373, "symmetry": "Eu", "allowed_in": "infrared", "gruneisen_parameter": 1.29, "slope_cm-1_per_GPa": 11.1, "kinetic_energy_and_motion": "Li 98%; stretches Li–Sb"}], "bulk_modulus_GPa": 43, "percent_change_of_axes_for_1_percent_of_volume": {"a": 0.33, "c": 0.34}}, "ground_state": {"method": "r²SCAN", "program": "dft", "energy_above_hull_meV_per_atom": 0, "magnetic_order": "antiferromagnetic"}, "notes_on_the_results": {"notes": ["Its harmonic spectrum, by frozen waves, isn't settled, since shifts of the atoms by about 0.003 Å changed the energy or the moments by more than harmonic forces allow. So its stability isn't known, and the same may have spoilt the numbers here."]}, "run_times": {"this_property": ["r²SCAN relaxation in a fixed cell, 7 runs (12 atoms, 144 k-points, spin-polarised): from 35 s (1 step) to 78 s (3 steps) on 16 vCPUs (AMD EPYC), summing to 6.5 min.", "r²SCAN finite-difference Γ-point phonons with their ground state, 3 runs (12 atoms, 144 k-points, spin-polarised): 21 to 27 min each on 16 vCPUs, summing to 71 min.", "Together these used 21 vCPU-hours."]}}